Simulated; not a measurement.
{"formula": "C6H14Cl2CuN6O4", "space_group": "P2_1/c", "property": "band gap", "method": {"name": "HSE06, without phonons or spin–orbit coupling", "program": "dft", "known_error": "In our tests on nine magnetic oxides of copper, HSE06's gap was always wider than the measured one, by 1.4 eV on average."}, "notes": ["The least direct gap is taken within one spin.", "HSE06's band edges were sought on its k-mesh, at points where the ground state's bands lie at or near their edges, and where its own levels pointed to a narrower gap. So a place that symmetry doesn't fix is usually taken from those bands, and is only rough.", "Excitations within a partly filled d shell can absorb light far below this gap.", "Coordinates of k are in the reciprocal axes of the conventional cell.", "The remaining notes are on the crystal's structure and ground state.", "r²SCAN binds monovalent Cu in oxides too weakly against divalent Cu and the metal, by about 0.1 eV for each Cu atom in our test against measurement. So it makes Cu₂O unstable against CuO and Cu, though the real one is stable. r²SCAN binds monovalent Cu in halides too weakly against divalent Cu and the metal, by 0.3 to 0.5 eV for each Cu atom in our tests against measurement. So it makes the real CuCl, CuBr and CuI unstable, and halides with less Cu too stable.", "r²SCAN+rVV10 can choose the wrong magnetic order, or give one to a crystal that really has none."], "caution": "The crystal's structure or ground state is in some doubt; see the notes after the results.", "values": {"band_gap_eV": 3.51, "gap_type": "between opposite spins", "valence_top_at": "near k = (0.21, 0, 0.45)", "conduction_bottom_at": "zone-boundary point k = (0.5, 0, 0)", "least_direct_gap_eV": 4.02, "least_direct_gap_at": "Γ", "sizes_of_the_largest_moments_within_atomic_spheres_μB": {"Cu": 0.69}}, "structure": {"cell": {"a": 6.88, "b": 12.824, "c": 7.125, "beta": 97.62}, "sites": [["Cu", "2a", 0, 0, 0], ["C", "4e", 0.2321, 0.0958, 0.2804], ["C", "4e", 0.3083, 0.188, 0.4008], ["C", "4e", 0.3779, 0.7419, 0.9276], ["O", "4e", 0.0861, 0.1193, 0.1559], ["O", "4e", 0.3066, 0.0083, 0.3016], ["N", "4e", 0.205, 0.7162, 0.8303], ["N", "4e", 0.4259, 0.6581, 0.4526], ["N", "4e", 0.4978, 0.167, 0.5055], ["H", "4e", 0.0957, 0.7299, 0.3162], ["H", "4e", 0.1698, 0.6396, 0.8162], ["H", "4e", 0.1981, 0.2074, 0.4935], ["H", "4e", 0.3152, 0.2544, 0.3063], ["H", "4e", 0.3363, 0.6013, 0.3909], ["H", "4e", 0.4506, 0.1343, 0.9647], ["H", "4e", 0.4622, 0.5914, 0.967], ["Cl", "4e", 0.1916, 0.0484, 0.7791]], "relaxed_in": "r²SCAN+rVV10", "starting_structure": "a measured one from the Crystallography Open Database"}, "ground_state": {"method": "r²SCAN+rVV10", "program": "dft", "energy_above_hull_meV_per_atom": 100, "band_gap_eV": 1.55, "magnetic_order": "ferromagnetic", "kind_of_order_is_decided_in_this_method": false}, "notes_on_the_results": {"notes": ["The valence top is in the majority spin, and the conduction bottom in the other.", "The remaining notes are on the crystal's structure and ground state.", "The magnetic order is undecided, since the lowest states are too close to rank with confidence."]}, "run_times": {"this_property": ["HSE06 single point with band energies (66 atoms, 12 k-points, bands at 7 k-points, spin-polarised): 88 s on 32 vCPUs (Intel Xeon)."]}}